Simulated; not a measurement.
{"formula": "Ca2MgS3", "space_group": "P-3m1", "property": "refractive index and optical absorption", "method": {"name": "r²SCAN by independent particles, moved to HSE06's gap, without excitons, local fields, phonons or spin–orbit coupling", "program": "dft", "known_error": "In our tests on 54 crystals with direct gaps over 1.2 eV, it missed the refractive index measured below the gap by 3% on average, while Abbe numbers were about a quarter too high, and absorption near the edge was often only half the measured."}, "notes": ["The onsets share the error of HSE06's gap. In our tests on 150 semiconductors to which it gave 1 to 4 eV, HSE06 missed the measured gap by 0.3 eV on average, and was up to about 1 eV too narrow in ionic ones.", "The remaining notes are on the crystal's structure and ground state.", "The gap in r²SCAN is typically 20 to 30% too narrow, by our tests."], "structure": {"cell": {"a": 3.913, "c": 9.589}, "sites": [["Ca", "2d", "1/3", "2/3", 0.3252], ["Mg", "1a", 0, 0, 0], ["S", "1b", 0, 0, 0.5], ["S", "2d", "1/3", "2/3", 0.8507]], "relaxed_in": "r²SCAN", "starting_structure": "a calculated one from the Open Quantum Materials Database"}, "values": {"refractive_index_at_long_wavelengths": 2.16, "electronic_permittivity": 4.67, "refractive_index_at_589_nm": 2.24, "birefringence_at_long_wavelengths": 0.003, "birefringence_at_589_nm": 0.004, "abbe_number": 22, "onset_of_direct_absorption_at_1_per_μm_eV": 4.51, "onset_above_band_gap_eV": 0.94, "onset_of_direct_absorption_at_10_per_μm_eV": 4.71, "direct_absorption_at_589_nm_per_μm": 0, "efficiency_of_an_ideal_solar_cell_0.5_μm_thick_by_direct_absorption_percent": 0.0}, "ground_state": {"method": "r²SCAN", "program": "dft", "energy_above_hull_meV_per_atom": 26, "magnetic_order": "none"}, "notes_on_the_results": {"notes": ["Every transition is moved up by 0.64 eV, which makes the least direct gap 4.44 eV, as in HSE06. The band gap in HSE06 is 3.57 eV, and without phonons nothing is absorbed between the two.", "The transition across r²SCAN's least direct gap, at M, is forbidden or nearly so: its Kane energy 2|p|²/m is under 0.01 eV. The first transition at that point whose mean Kane energy is 1 eV or more lies 0.19 eV higher.", "The polarisations' onsets lie close together: their spread, from where one reaches 1 per μm to where all do, is 0.06 eV.", "Up to 11 eV, the mean ε₂, smoothed, has a peak of 9.1 at 7.3 eV."]}, "run_times": {"this_property": ["HSE06 single point (6 atoms, 72 k-points): 11 s on 16 vCPUs (AMD EPYC).", "r²SCAN single point with independent-particle optics, 2 runs (6 atoms, 144 k-points): 7 s (1 k-point for the optics, 24 empty bands) and 83 s (35 empty bands) on 4 vCPUs (AMD EPYC).", "Together these used 8.9 vCPU-minutes."]}}